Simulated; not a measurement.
{"material": "amorphous Al₃₉Sr₂₆Hf₂₃Sc₁₂ oxide", "family": "amorphous high-κ oxides", "design": {"base": "Al", "second": "Hf", "second_percent": 23, "third": "Sc", "third_percent": 12, "fourth": "Sr", "fourth_percent": 26, "nitrogen": 0}, "nominal_atomic_percent": {"Al": 15.69, "Hf": 9.26, "O": 59.76, "Sc": 4.83, "Sr": 10.46}, "method": "One cell of this glass, which learned potentials quenched from the melt and DFT then relaxed. One cell's values scatter about the glass's. Springs kept the hot anions from pairing. So fast a quench leaves more disorder than a real glass has, and the composition may really crystallise or unmix. VASP then calculated the cells in r²SCAN+rVV10 at one k-point, without spin. A cell counts as relaxed if no force is over 0.15 eV/Å. A learned potential proposes how the ions follow a strain or a field, and directions in which it slides are pinned. That can leave one cell's modulus a fifth too high. The moduli are Voigt's averages, an upper bound. Neighbours are counted within 1.32 times the cation's usual distance to its three nearest anions, and their means are over the cations. The mean bond length averages each kind of bond's median. The formation energy is from the elements' crystals and molecules, whose runs had their own cutoff and k-meshes, with no correction. The electrons' responses are plain r²SCAN's. The spectrum is of independent electrons on a finer mesh, with the empty bands raised by HSE06's shift. Tauc's line is fitted where α is 30,000 to 200,000 per cm, and no gap is given where it ends well below the cells' lowest transitions. The index is at 633 nm, from ε∞ in a finite field, with that spectrum's dispersion.", "check_against_measurements": {"summary": "Against measurements on dense films and bulk glasses of oxides and oxynitrides, this method's mean error, and its root-mean-square error in a change, were: density 1% low and 5% (45 cases); Young's modulus 18% low and 21% (29 cases); index 1% high and 3% (34 cases); dielectric constant κ 3% low and 37% (76 cases); Tauc gap 13% low and 23% (31 cases, and 1 with no value). Over amorphous materials of all sorts, they were 1% high and 2% for 50 bond lengths, and 1% high and 13% for 53 coordination numbers. No formation energy or thermal conductivity was compared.", "properties": {"density": {"bar": "met", "least_change_taken_as_resolved": "12%"}, "Young's modulus": {"bar": "missed, with an error in a change of 21% (23% among films), against a bar of 11% and 64% for predicting no change", "least_change_taken_as_resolved": "26%"}, "refractive index": {"bar": "missed, with an error in a change of 4.1% among films, against a bar of 3.5% and 19% for predicting no change", "least_change_taken_as_resolved": "7%"}, "dielectric constant κ": {"bar": "missed, with an error in a change of 37% (45% among films), against a bar of 15% and 90% for predicting no change", "least_change_taken_as_resolved": "57%"}, "Tauc gap": {"bar": "missed, with an error in a change of 23%, against a bar of 9% and 39% for predicting no change", "least_change_taken_as_resolved": "26%"}, "mean bond length": {"bar": "missed, with an error in a change of 2.7% among films, against a bar of 2% and 22% for predicting no change", "least_change_taken_as_resolved": "4%"}, "mean coordination number": {"bar": "missed, with an error in a change of 13% (15% among films), against a bar of 10% and 69% for predicting no change", "least_change_taken_as_resolved": "17%"}}}, "atoms_in_the_cell": {"Al": 15, "Hf": 9, "O": 58, "Sc": 5, "Sr": 10}, "density_g_per_cm3": 5.23, "youngs_modulus_gpa": 110.996, "mean_coordination": 5.564, "mean_bond_length_angstrom": 2.144, "formation_energy_ev_per_atom": -3.447, "static_dielectric_constant": 12.809, "refractive_index": 1.841, "tauc_gap_ev": 5.578, "bulk_modulus_gpa": 97.151, "shear_modulus_gpa": 42.378, "electronic_dielectric_constant": 3.31, "hse06_gap_between_levels_at_gamma_ev": 5.162, "failures": [], "structure_from_the_learned_potential": {"cubic_cell_side_angstrom": 10.888, "positions_angstrom": {"Al": [[5.565, 5.868, 10.381], [8.289, 7.622, 7.436], [8.193, 4.251, 0.034], [2.065, 3.553, 3.177], [9.281, 1.126, 0.914], [1.138, 8.537, 3.679], [6.098, 2.079, 4.297], [0.438, 1.104, 3.321], [6.17, 8.197, 9.279], [2.606, 5.1, 10.849], [7.706, 10.568, 3.754], [8.352, 5.056, 8.032], [2.75, 4.349, 7.814], [4.188, 4.362, 5.511], [10.173, 9.413, 5.799]], "Hf": [[6.86, 0.253, 9.842], [9.33, 3.272, 3.194], [1.472, 2.325, 0.205], [7.322, 4.59, 5.411], [3.383, 0.002, 9.774], [4.35, 8.75, 4.023], [8.451, 7.551, 10.822], [5.866, 9.166, 1.327], [0.099, 5.534, 9.148]], "O": [[7.466, 3.11, 3.9], [9.733, 6.263, 7.687], [8.473, 5.771, 0.899], [1.578, 1.215, 9.462], [4.962, 1.862, 3.028], [9.346, 8.961, 7.269], [6.668, 4.845, 7.443], [1.924, 6.449, 9.642], [5.197, 7.352, 2.672], [5.013, 6.803, 8.935], [7.001, 0.729, 4.951], [3.215, 3.962, 9.497], [2.674, 7.697, 3.63], [2.014, 1.844, 3.653], [0.42, 4.147, 3.416], [6.514, 4.338, 10.372], [5.574, 5.567, 4.97], [5.013, 1.292, 9.845], [7.78, 6.726, 9.013], [8.997, 9.526, 4.4], [0.382, 8.13, 5.205], [3.243, 4.578, 3.981], [3.715, 10.563, 4.613], [6.329, 9.48, 3.465], [5.599, 3.129, 5.607], [3.474, 10.549, 7.835], [8.701, 0.495, 2.506], [9.188, 4.364, 9.452], [2.956, 1.09, 0.808], [7.753, 6.66, 5.989], [6.291, 7.403, 0.136], [6.479, 0.091, 0.977], [0.06, 1.8, 1.641], [10.128, 1.873, 4.345], [4.322, 5.401, 0.634], [7.706, 9.24, 9.818], [0.779, 10.283, 3.362], [8.733, 3.035, 1.236], [1.064, 4.747, 7.617], [0.259, 8.019, 2.213], [8.613, 1.178, 10.17], [10.438, 7.277, 10.387], [4.045, 9.665, 1.998], [8.851, 3.932, 6.608], [0.775, 4.279, 10.665], [3.747, 5.54, 6.894], [8.897, 5.135, 3.949], [3.228, 3.128, 6.625], [2.069, 9.291, 9.959], [4.54, 8.143, 5.893], [2.106, 6.332, 1.275], [6.592, 8.398, 7.549], [10.879, 10.884, 6.486], [6.935, 0.916, 7.94], [2.56, 3.645, 1.459], [8.137, 8.551, 1.672], [5.119, 9.523, 9.996], [10.22, 10.409, 0.552]], "Sc": [[3.667, 6.118, 2.534], [5.608, 6.632, 6.819], [9.833, 9.576, 2.225], [3.508, 0.578, 2.787], [1.362, 7.916, 0.234]], "Sr": [[2.178, 0.959, 6.24], [7.503, 7.216, 3.602], [10.776, 5.574, 5.613], [2.937, 7.947, 7.919], [5.434, 2.9, 8.124], [10.513, 10.346, 9.057], [5.584, 10.345, 6.574], [4.953, 2.836, 0.82], [10.717, 5.711, 1.772], [8.883, 1.484, 6.515]]}}, "structure_relaxed_by_dft": {"cubic_cell_side_angstrom": 10.866, "positions_angstrom": {"Al": [[5.533, 5.853, 10.347], [8.277, 7.616, 7.41], [8.162, 4.234, 0.032], [2.061, 3.539, 3.162], [9.244, 1.132, 0.908], [1.155, 8.517, 3.673], [6.089, 2.076, 4.285], [0.435, 1.101, 3.334], [6.156, 8.184, 9.256], [2.588, 5.067, 10.844], [7.701, 10.552, 3.755], [8.327, 5.055, 8.014], [2.743, 4.342, 7.795], [4.185, 4.357, 5.493], [10.168, 9.395, 5.783]], "Hf": [[6.843, 0.254, 9.819], [9.312, 3.233, 3.182], [1.45, 2.316, 0.207], [7.308, 4.577, 5.389], [3.369, 0.009, 9.766], [4.361, 8.731, 4.007], [8.423, 7.523, 10.79], [5.859, 9.146, 1.313], [0.092, 5.522, 9.139]], "O": [[7.437, 3.113, 3.861], [9.715, 6.267, 7.674], [8.422, 5.753, 0.906], [1.57, 1.212, 9.434], [4.938, 1.854, 3.033], [9.339, 8.955, 7.256], [6.647, 4.84, 7.424], [1.922, 6.429, 9.639], [5.206, 7.344, 2.643], [4.99, 6.802, 8.909], [7.004, 0.739, 4.949], [3.199, 3.95, 9.483], [2.686, 7.678, 3.607], [2.012, 1.838, 3.651], [0.419, 4.13, 3.399], [6.485, 4.323, 10.336], [5.556, 5.564, 4.941], [5.003, 1.296, 9.841], [7.753, 6.722, 8.98], [8.996, 9.5, 4.383], [0.408, 8.11, 5.207], [3.24, 4.56, 3.964], [3.701, 10.532, 4.601], [6.325, 9.464, 3.465], [5.598, 3.13, 5.594], [3.47, 10.526, 7.823], [8.698, 0.51, 2.518], [9.162, 4.369, 9.439], [2.937, 1.079, 0.802], [7.731, 6.65, 5.969], [6.272, 7.378, 0.126], [6.486, 0.102, 0.986], [0.048, 1.809, 1.664], [10.112, 1.869, 4.369], [4.305, 5.392, 0.634], [7.682, 9.219, 9.809], [0.791, 10.26, 3.357], [8.704, 3.018, 1.221], [1.058, 4.738, 7.603], [0.275, 8.008, 2.205], [8.589, 1.194, 10.138], [10.415, 7.256, 10.381], [4.035, 9.639, 1.992], [8.834, 3.939, 6.594], [0.759, 4.269, 10.66], [3.738, 5.534, 6.871], [8.885, 5.115, 3.928], [3.235, 3.123, 6.611], [2.068, 9.266, 9.942], [4.532, 8.136, 5.882], [2.086, 6.287, 1.298], [6.581, 8.399, 7.531], [0.014, 10.86, 6.471], [6.903, 0.913, 7.918], [2.56, 3.619, 1.445], [8.134, 8.532, 1.66], [5.111, 9.51, 9.991], [10.196, 10.413, 0.553]], "Sc": [[3.674, 6.099, 2.535], [5.595, 6.629, 6.794], [9.821, 9.561, 2.222], [3.487, 0.568, 2.781], [1.376, 7.878, 0.247]], "Sr": [[2.188, 0.959, 6.219], [7.492, 7.175, 3.57], [10.746, 5.547, 5.594], [2.916, 7.944, 7.883], [5.412, 2.897, 8.116], [10.537, 10.309, 9.041], [5.561, 10.337, 6.545], [4.953, 2.825, 0.832], [10.658, 5.71, 1.796], [8.88, 1.479, 6.543]]}}, "run_times": ["melt and quench on the learned potential PET-MAD-S 1.6 (with VASP's single points, to correct its pressure), 6 runs (97 to 99 atoms): 5,646 to 6,748 s each on 4 vCPUs (AMD EPYC).", "r²SCAN+rVV10 relaxation in VASP, 6 runs (97 to 99 atoms): 391 to 1,497 s each on 16 vCPUs (AMD EPYC, Intel Xeon).", "r²SCAN response to a field in VASP, 4 runs (97 to 99 atoms): 1,035 to 1,874 s each on 16 vCPUs (AMD EPYC, Intel Xeon).", "r²SCAN+rVV10 force constants in VASP, 4 runs (97 to 99 atoms): 534 to 1,041 s each on 16 vCPUs (AMD EPYC, Intel Xeon).", "r²SCAN+rVV10 elastic constants in VASP, 5 runs (97 to 99 atoms): 1,187 to 2,754 s each on 16 vCPUs (AMD EPYC, Intel Xeon).", "HSE06 levels in VASP, 4 runs (97 to 99 atoms): 133 to 271 s each on 16 vCPUs (AMD EPYC, Intel Xeon).", "r²SCAN optical spectrum in VASP, 4 runs (97 to 99 atoms): 761 to 1,243 s each on 16 vCPUs (AMD EPYC).", "r²SCAN+rVV10 elastic constants in VASP, with no result: 1,910 s on 16 vCPUs (Intel Xeon)."]}